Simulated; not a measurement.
{"formula": "Cu6ZrWS8", "space_group": "F-43m", "property": "infrared spectrum", "method": {"name": "r²SCAN, from the harmonic vibrations at Γ and the Born charges", "program": "dft", "known_error": "In our tests of r²SCAN on 200 measured infrared and Raman lines of 41 crystals, half of the frequencies were within 1.6% and nine in ten within 7%, soft ones worst, but no intensity was compared with a measurement."}, "notes": ["By symmetry, the optical modes are 3A1 + 3E, seen in Raman spectra alone; 8T2, seen in both Raman and infrared spectra; and 4T1, seen in neither.", "Only a few kinds of bond are examined in naming a mode's motion, so it may also stretch others.", "The lines are at their harmonic, transverse frequencies. Stability away from Γ wasn't calculated. Intensities are areas, averaged over directions and for a mole of the formula as it's written. A relative one has the largest as 100, and is null where symmetry forbids the line. Only the main shares of the kinetic energy are given.", "The values leave out spin–orbit coupling.", "The remaining notes are on the crystal's structure and ground state.", "r²SCAN puts Cu's and Ag's filled d levels too high, so such a compound's gap is typically 0.6 to 1.1 eV too narrow, and can close."], "structure": {"cell": {"a": 10.996}, "sites": [["Cu", "24f", 0.2539, 0, 0], ["Zr", "4a", 0, 0, 0], ["W", "4b", 0.5, 0.5, 0.5], ["S", "16e", 0.1258, 0.1258, 0.1258], ["S", "16e", 0.6185, 0.6185, 0.6185]], "relaxed_in": "r²SCAN", "starting_structure": "a calculated one, made by putting other elements into a structure from the Materials Project or the Crystallography Open Database and relaxing it with the learned potential PET-OMat"}, "values": {"infrared_active_lines": 8, "strongest_line_cm-1": 415, "its_intensity_km_per_mol": 740, "total_intensity_km_per_mol": 1024, "highest_polar_longitudinal_frequency_cm-1": 431, "lines": [{"frequency_cm-1": 44, "symmetry": "T1", "relative_intensity": null, "raman_active": false, "kinetic_energy": "Cu 80%, S 20%"}, {"frequency_cm-1": 85, "symmetry": "T1", "relative_intensity": null, "raman_active": false, "kinetic_energy": "Cu 89%"}, {"frequency_cm-1": 94, "symmetry": "T2", "relative_intensity": 1, "raman_active": true, "kinetic_energy": "Cu 80%"}, {"frequency_cm-1": 124, "symmetry": "T2", "relative_intensity": 0, "raman_active": true, "kinetic_energy": "Cu 67%, Zr 23%"}, {"frequency_cm-1": 147, "symmetry": "T2", "relative_intensity": 0, "raman_active": true, "kinetic_energy": "W 41%, Cu 25%, Zr 17%"}, {"frequency_cm-1": 154, "symmetry": "E", "relative_intensity": null, "raman_active": true, "kinetic_energy": "Cu 72%, S 28%"}, {"frequency_cm-1": 188, "symmetry": "A1", "relative_intensity": null, "raman_active": true, "kinetic_energy": "Cu 99%"}, {"frequency_cm-1": 191, "symmetry": "T2", "relative_intensity": 2, "raman_active": true, "kinetic_energy": "Cu 63%, S 18%"}, {"frequency_cm-1": 193, "symmetry": "T1", "relative_intensity": null, "raman_active": false, "kinetic_energy": "S 87%", "motion": "stretches Cu–S"}, {"frequency_cm-1": 225, "symmetry": "E", "relative_intensity": null, "raman_active": true, "kinetic_energy": "S 78%, Cu 22%", "motion": "stretches Cu–S"}, {"frequency_cm-1": 227, "symmetry": "T2", "relative_intensity": 16, "raman_active": true, "kinetic_energy": "S 84%", "motion": "stretches Cu–S"}, {"frequency_cm-1": 239, "symmetry": "T1", "relative_intensity": null, "raman_active": false, "kinetic_energy": "S 81%, Cu 19%", "motion": "stretches Cu–S"}, {"frequency_cm-1": 272, "symmetry": "T2", "relative_intensity": 2, "raman_active": true, "kinetic_energy": "S 91%", "motion": "stretches Cu–S"}, {"frequency_cm-1": 273, "symmetry": "E", "relative_intensity": null, "raman_active": true, "kinetic_energy": "S 93%", "motion": "stretches Cu–S"}, {"frequency_cm-1": 385, "symmetry": "A1", "relative_intensity": null, "raman_active": true, "kinetic_energy": "S 99%"}, {"frequency_cm-1": 415, "symmetry": "T2", "relative_intensity": 100, "raman_active": true, "kinetic_energy": "S 66%, Zr 31%"}, {"frequency_cm-1": 429, "symmetry": "T2", "relative_intensity": 16, "raman_active": true, "kinetic_energy": "S 81%, W 16%", "motion": "stretches W–S"}, {"frequency_cm-1": 439, "symmetry": "A1", "relative_intensity": null, "raman_active": true, "kinetic_energy": "S 99%", "motion": "stretches W–S"}]}, "ground_state": {"method": "r²SCAN", "program": "dft", "energy_above_hull_meV_per_atom": 32, "magnetic_order": "none"}, "notes_on_the_results": {"notes": ["The Born charges, as means over directions and each element's atoms, are 0.35 for Cu, 2.37 for Zr, 1.45 for W and −0.74 for S. A line's dipole needn't follow from the mean Born charges, since their principal values run from 0.13 to 0.75 for Cu and from −1.75 to 0.11 for S. A flat surface's strongest phonon polariton, at which the permittivity is −1, lies at 420 cm⁻¹."]}, "run_times": {"this_property": ["r²SCAN DFPT Γ-point phonons, permittivity and Born charges with their ground state (16 atoms, 4×4×4 k-mesh, further k-points of its own for the field's response): 45 s on 16 vCPUs (AMD EPYC)."]}}